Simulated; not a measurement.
{"formula": "Mg7Al22O40", "space_group": "Cm", "property": "surface energy and band edges", "of": {"face": "(0 0 1)", "terminations": ["3 O, with Al at 0.44 Å beneath it as cut", "O, with 2 Al at 1.09 Å beneath it as cut"]}, "method": {"name": "r²SCAN on a slab", "program": "dft"}, "notes": ["The cut parts a slightly buckled plane of atoms, and a face that ends in the whole plane can have very different values.", "The cut breaks 17.9 Al–O (1.71 to 1.98 Å) bonds per nm², for the two new faces together.", "The slab's two sides differ, so its energy and stress are their means, and any pair of numbers is in the order of the terminations.", "The slab is bare and stoichiometric. A learned potential (PET-OMat) chose its cut.", "The remaining notes are on the crystal's structure and ground state.", "The gap in r²SCAN is typically 20 to 30% too narrow, by our tests."], "caution": "Some of these results are doubtful; see the notes after them.", "values": {"mean_surface_energy_J_per_m2": null, "ionisation_energy_eV": null, "electron_affinity_eV": null}, "structure": {"cell": {"a": 9.82, "b": 5.678, "c": 23.395, "beta": 98.23}, "sites": [["Mg", "2a", 0, 0, 0], ["Mg", "2a", 0.0557, 0, 0.1555], ["Mg", "2a", 0.1253, 0, 0.8774], ["Mg", "2a", 0.2491, 0, 0.7523], ["Mg", "2a", 0.4055, 0, 0.2057], ["Mg", "2a", 0.6557, 0, 0.9549], ["Mg", "2a", 0.7177, 0, 0.6749], ["Al", "2a", 0.1438, 0, 0.3868], ["Al", "2a", 0.1829, 0, 0.5999], ["Al", "2a", 0.3281, 0, 0.9783], ["Al", "2a", 0.4617, 0, 0.3589], ["Al", "2a", 0.5039, 0, 0.5732], ["Al", "2a", 0.5293, 0, 0.08], ["Al", "2a", 0.5886, 0, 0.7994], ["Al", "2a", 0.7308, 0, 0.1802], ["Al", "2a", 0.8008, 0, 0.4087], ["Al", "2a", 0.853, 0, 0.5509], ["Al", "2a", 0.918, 0, 0.774], ["Al", "2a", 0.9313, 0, 0.2822], ["Al", "4b", 0.0751, 0.2511, 0.4801], ["Al", "4b", 0.1819, 0.2521, 0.2818], ["Al", "4b", 0.2797, 0.249, 0.0797], ["Al", "4b", 0.3724, 0.2452, 0.8781], ["Al", "4b", 0.4668, 0.2542, 0.6763], ["O", "2a", 0.0531, 0, 0.7219], ["O", "2a", 0.0862, 0, 0.242], ["O", "2a", 0.1587, 0, 0.5241], ["O", "2a", 0.196, 0, 0.0334], ["O", "2a", 0.2739, 0, 0.3307], ["O", "2a", 0.2851, 0, 0.835], ["O", "2a", 0.3772, 0, 0.1233], ["O", "2a", 0.3719, 0, 0.6268], ["O", "2a", 0.4621, 0, 0.9262], ["O", "2a", 0.4906, 0, 0.4329], ["O", "2a", 0.5584, 0, 0.7213], ["O", "2a", 0.6011, 0, 0.2359], ["O", "2a", 0.6645, 0, 0.5272], ["O", "2a", 0.6827, 0, 0.0396], ["O", "2a", 0.7746, 0, 0.8254], ["O", "2a", 0.7809, 0, 0.3285], ["O", "2a", 0.862, 0, 0.1298], ["O", "2a", 0.8755, 0, 0.6279], ["O", "2a", 0.9608, 0, 0.9163], ["O", "2a", 0.9872, 0, 0.4287], ["O", "4b", 0.0106, 0.2405, 0.8244], ["O", "4b", 0.0349, 0.2359, 0.3286], ["O", "4b", 0.1037, 0.2604, 0.626], ["O", "4b", 0.1392, 0.2774, 0.1298], ["O", "4b", 0.2119, 0.2508, 0.4273], ["O", "4b", 0.2424, 0.2292, 0.9293], ["O", "4b", 0.3236, 0.2777, 0.2362], ["O", "4b", 0.3335, 0.2712, 0.7236], ["O", "4b", 0.4231, 0.2243, 0.034], ["O", "4b", 0.4352, 0.248, 0.5275]], "relaxed_in": "r²SCAN", "starting_structure": "a calculated one from the Materials Project", "slab": {"atoms": 138, "thickness_A": 46.3, "surface_cell": {"a": 5.67, "b": 5.67, "gamma": 119.9}}}, "ground_state": {"method": "r²SCAN", "program": "dft", "energy_above_hull_meV_per_atom": 41, "magnetic_order": "none"}, "notes_on_the_results": {"notes": ["As cut, the slab has an electric field inside, from a polar cut or from charge that passes between its sides, and it wasn't relaxed. Another termination of this face needn't have one. Such a field tilts a slab's levels, and makes its energy depend on its thickness. So its figures are unreliable, and none is given as a value."], "on_the_method": {"known_error": "None applies, since it gives no value."}}, "run_times": {"this_property": ["The learned potential PET-OMat, first guess at the structure, which DFT may not use (69 atoms): 13 s on 4 vCPUs (Intel Xeon).", "The learned potential PET-OMat, screening and relaxations of candidate slabs (at most 128 atoms, 1 face): 4.5 min on 16 vCPUs (AMD EPYC).", "r²SCAN single point, 3 runs: from 19 s (69 atoms, 32 k-points) to 5.6 min (138 atoms, 100 k-points, cell with vacuum) on 16 vCPUs (AMD EPYC), summing to 6.9 min.", "r²SCAN single point (69 atoms, 300 k-points): 1.9 min on 16 vCPUs (AMD EPYC).", "r²SCAN single point with band energies, 2 runs (69 atoms, bands at 1 k-point): 8 s (12 k-points) and 11 s (15 k-points) on 16 vCPUs (AMD EPYC).", "HSE06 single point with band energies (69 atoms, 12 k-points, bands at 1 k-point): 38 s on 32 vCPUs (AMD EPYC).", "Together these used 4.0 vCPU-hours."]}}